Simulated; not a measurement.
{"formula": "OsTe2", "space_group": "Pnnm", "property": "dielectric response", "method": {"name": "r²SCAN perturbation theory, at 0 K", "program": "dft"}, "notes": ["In our tests on crystals that have gaps under 1.5 eV and no Pb or Bi, the electronic permittivity was up to 40% off.", "The indices and the reflectance, at normal incidence, hold well below the gap and above the vibrations, and the polarisability is by Clausius and Mossotti's relation. A single permittivity is a mean over directions, and the single index and the reflectance follow from the mean electronic permittivity. The principal indices are listed lowest first, and the birefringence is their spread.", "Tensors have x along a and y in the plane of a and b, and a Born tensor is that of the atom at its site's listed position, with a row for each direction of the field.", "The listed frequencies are harmonic, at Γ and transverse, with each degenerate set given once. Stability away from Γ wasn't calculated.", "The values leave out spin–orbit coupling."], "caution": "Some of these results are doubtful; see the notes after them.", "structure": {"cell": {"a": 5.32, "b": 6.436, "c": 4.072}, "sites": [["Os", "2a", 0, 0, 0], ["Te", "4g", 0.2224, 0.367, 0]], "relaxed_in": "r²SCAN", "starting_structure": "a calculated one from the Materials Cloud three-dimensional crystals database, as copied in the data set Massive Atomic Diversity"}, "values": {"static_permittivity": 23.3, "electronic_permittivity": 16.3, "ionic_permittivity": 6.95, "refractive_index": 4.04, "principal_refractive_indices": [3.836, 4.057, 4.219], "birefringence": 0.383, "reflectance_below_the_gap": 0.364, "electronic_polarisability_Å3_per_formula_unit": 13.9, "static_permittivity_tensor": [[27.4, 0, 0], [0, 24.3, 0], [0, 0, 18.1]], "electronic_permittivity_tensor": [[17.8, 0, 0], [0, 16.5, 0], [0, 0, 14.7]], "born_charges_e": [{"site": "Os", "mean": -5.79, "tensor": [[-6.35, 0.29, 0], [-0.8, -6.29, 0], [0, 0, -4.75]]}, {"site": "Te", "mean": 2.9, "tensor": [[3.17, -0.36, 0], [-0.36, 3.14, 0], [0, 0, 2.37]]}], "infrared_active_frequencies_cm-1": [120, 147, 151, 164, 196, 207, 208], "permittivity_that_each_adds": [0.26, 1.94, 0.94, 0.21, 1.04, 1.14, 1.42], "other_optical_frequencies_cm-1": [97, 155, 156, 159, 188, 189, 196, 229], "highest_polar_longitudinal_frequency_cm-1": 237}, "ground_state": {"method": "r²SCAN", "program": "dft", "energy_above_hull_meV_per_atom": 0, "magnetic_order": "none"}, "notes_on_the_results": {"notes": ["The k-mesh may be coarse for the vibrations. It wasn't refined further, since a small error in their forces would change the static permittivity by under 4%.", "The least direct gap is only 1.18 eV in r²SCAN, whose gaps are usually too narrow, so the electronic permittivity and the figures that grow with it may be too large. In our tests r²SCAN's ε∞ was 7% above measurement in GaAs, but 29% in Cu₂O, whose band edge has d states.", "Of the 6.95 that the ions add to the mean permittivity, 1.94 comes from the vibration at 147 cm⁻¹ (kinetic energy 54% Os and 46% Te), 1.42 from that at 208 cm⁻¹ (51% Te and 49% Os) and 1.14 from that at 207 cm⁻¹ (57% Os and 43% Te). The lowest vibration that adds 0.1 or more is at 120 cm⁻¹ (59% Te and 41% Os), and adds 0.26. The polar vibrations' mean frequency, weighted by what each adds and taken over inverse squares, is 169 cm⁻¹.", "The lowest optical vibration's kinetic energy is 65% Os and 35% Te, and the highest one's 100% Te.", "The structure's symmetry forbids piezoelectricity.", "The remaining notes are on the crystal's structure and ground state.", "Without spin–orbit coupling, a narrow gap in r²SCAN of a compound of Sb, Te, Hg or Tl can be too wide as well as too narrow."], "on_the_method": {"known_error": "In our tests against measurements, in r²SCAN, electronic permittivities over 5, in transition metals' compounds, were typically 16% too high (12 crystals), and static ones from 20 to 40 were 16% off (20, mostly measured at room temperature)."}}, "run_times": {"this_property": ["r²SCAN DFPT Γ-point phonons, permittivity and Born charges with their ground state (6 atoms, 160 k-points, further k-points of its own for the field's response): 35 s on 16 vCPUs (AMD EPYC)."]}}